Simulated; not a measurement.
{"material": "amorphous Si₆₈B₁₇La₁₅ oxynitride with 60% N", "nominal_atomic_percent": {"B": 7.04, "La": 6.21, "N": 35.16, "O": 23.44, "Si": 28.15}, "how_its_cells_were_made": "The learned potential PET-MAD-S 1.6 cooled 6 melts of about 100 atoms (starting temperature 3800 to 4200 K) at 110 to 120 K/ps, with its pressure corrected to DFT's, to 45% of their starting temperature, and then to 300 K in a few ps. VASP, in r²SCAN+rVV10 without spin, then relaxed each glass's atoms and volume at 0 K. Springs kept the hot anions from pairing. So fast a quench leaves more disorder than a real glass has, and the composition may really crystallise or unmix.", "caution": "Some of these results are doubtful; see the notes after them.", "cell": "Number 6 of 6. One cell's values scatter about the glass's.", "atoms_in_the_cell": {"B": 7, "La": 6, "N": 35, "O": 23, "Si": 28}, "structure": {"method": "A learned potential's quench, last relaxed in r²SCAN+rVV10 by our DFT code.", "cubic_cell_side_angstrom": 10.906, "positions_angstrom": {"B": [[5.01, 0.17, 7.14], [3.81, 6.42, 0.92], [3.78, 3.13, 2.04], [5.02, 8.24, 10.7], [2.81, 1.14, 0.45], [6.62, 7.81, 4.26], [9.54, 5.86, 0.73]], "La": [[5.11, 2.91, 10.32], [0.08, 7.5, 7.76], [4.36, 8.36, 6.7], [0.79, 3.4, 1.07], [4.57, 5.36, 4.09], [9.1, 3.26, 8.65]], "N": [[8.97, 9.91, 6.43], [8.25, 6.39, 1.19], [5.66, 0.43, 9.92], [8.13, 0.34, 0.41], [0.08, 3.45, 6.33], [9.4, 2.1, 4.43], [10.84, 5.94, 1.51], [2.56, 2.7, 5.42], [7.43, 2.84, 6.86], [1.03, 1.7, 3.29], [0.26, 4.29, 3.85], [4.92, 1.44, 6.48], [6.25, 3.21, 4.62], [3.94, 10.42, 7.81], [1.03, 7.13, 3.5], [6.62, 8.67, 5.24], [2.87, 6.13, 1.77], [3.17, 4.48, 9.76], [7.14, 0.57, 4.93], [3.24, 2.31, 1.05], [7.36, 1.87, 2.41], [2.32, 2.43, 7.83], [1.56, 8.4, 0.79], [2.25, 7.14, 9.11], [6.48, 6.87, 3.32], [10.36, 10.36, 0.25], [6.22, 5.5, 6.13], [0.3, 0.74, 5.94], [6.85, 5.07, 8.97], [9.93, 0.81, 8.56], [9.48, 0.02, 3.11], [3.98, 9.11, 10.25], [4.57, 6.78, 10.77], [5.11, 3.63, 2.06], [6.35, 8.72, 0.11]], "O": [[1.85, 8.09, 6.21], [8.37, 7.49, 9.82], [0.01, 6.22, 5.92], [8.71, 4.58, 5.26], [7.59, 4.46, 2.75], [9.22, 6.38, 3.64], [3.63, 7.46, 4.54], [3.18, 0.93, 10.04], [8.58, 8.86, 1.47], [4.63, 3.82, 7.49], [1.45, 5.04, 7.81], [0.59, 3.38, 9.67], [1.91, 0.24, 1.0], [7.44, 2.83, 10.61], [4.58, 6.31, 8.1], [9.42, 5.23, 10.41], [6.19, 10.32, 7.06], [9.7, 2.43, 0.94], [9.3, 5.8, 8.03], [2.31, 5.51, 5.38], [1.46, 9.68, 9.61], [2.86, 3.74, 2.98], [8.09, 9.91, 9.33]], "Si": [[10.69, 1.0, 4.1], [7.37, 10.04, 5.9], [1.41, 7.03, 1.8], [1.23, 2.14, 6.48], [1.91, 3.81, 8.84], [7.85, 6.06, 2.8], [7.81, 7.84, 0.43], [7.23, 4.18, 5.78], [5.72, 5.15, 7.68], [9.22, 10.33, 1.53], [10.73, 5.92, 3.33], [8.15, 2.02, 0.89], [1.06, 9.97, 0.29], [1.75, 3.03, 3.95], [2.41, 8.42, 10.11], [0.97, 4.98, 6.26], [8.21, 1.12, 3.71], [4.18, 10.66, 9.45], [8.27, 5.95, 9.26], [2.06, 7.15, 4.9], [6.86, 10.32, 10.39], [9.94, 3.6, 4.93], [6.45, 1.91, 5.79], [3.71, 2.63, 6.78], [6.5, 3.25, 2.91], [3.53, 6.08, 9.39], [9.31, 10.86, 9.87], [9.95, 0.18, 6.98]]}}, "density": {"method": "The volume that VASP's r²SCAN+rVV10 gave after the learned potential's quench.", "known_error": "It was 4% from the measured density (root mean square) in 45 oxide glasses and dense films.", "g_per_cm3": 3.27}, "thermal_conductivity": {"method": "Calculated by the harmonic theory of Allen and Feldman, in r²SCAN+rVV10 without spin, by our plane-wave PAW DFT code. That relaxed the cell's atoms again at its volume, to 0.003 eV/Å, and found its force constants by perturbation theory, at 500 eV and Γ. They were interpolated to 4×4×4 wavevectors, with the long-ranged forces of the Born charges. A mode's diffusivity sums its couplings to the others by the heat flux, and we gave that sum's delta function a Gaussian's standard deviation of 1.7 meV, which is four spacings of the lower half of the modes. The modes have Bose–Einstein statistics, and the structure is frozen at every temperature. Anharmonicity, the long free paths of sound waves, any electrons' heat and a film's interfaces are left out.", "known_error": "It usually reads low, and it failed its check on films. For about 55 bulk oxide glasses at room temperature, it gave a median 0.8 of the measured value, and 0.65 to 1.1 for eight in ten. About a quarter of those were measured as diffusivities, which we multiplied by our own heat capacities. For 19 oxide and nitride films the median was 0.8 too, but that range was 0.5 to 1.6, and it predicted the changes between one laboratory's films no better than assuming none. In–Zn and In–Ga–Zn oxides read 0.45 to 0.75, and no oxide of Hf or Zr could be checked. Other temperatures are nearly unchecked, and the cold values can be much lower still, as Si₃N₄'s was at 100 K.", "at_300_k_w_per_m_k": 0.804, "along_x_y_and_z_at_300_k_w_per_m_k": [0.942, 0.715, 0.755], "by_temperature_w_per_m_k": {"100 K": 0.35, "150 K": 0.515, "200 K": 0.639, "250 K": 0.732, "300 K": 0.804, "400 K": 0.903, "500 K": 0.965, "600 K": 1.01}}, "dielectric_response": {"method": "Perturbation theory in r²SCAN+rVV10 by our DFT code, on a shifted 2×2×2 mesh, with the ions' part from the harmonic modes at Γ. One soft mode can dominate that part in a cell.", "known_error": "These weren't themselves checked against measurements. In 356 oxide cells both constants were a median 2% above those of a method in VASP, whose static constant erred by about 25% against measured oxides. That one was 1.6 to 1.8 times too high for five of nine films with much La or Zr, and only 0.4 to 0.6 of the four highest measured constants, those of Nb₂O₅, SrTa₂O₆, LaLuO₃ and a bismuth borate.", "electronic_dielectric_constant": 3.49, "static_dielectric_constant": 9.76, "mean_born_charges_e": {"B": 2.02, "La": 4.03, "N": -2.29, "O": -2.0, "Si": 3.13}}, "notes_on_the_results": {"caution": ["In this cell, as last relaxed in r²SCAN+rVV10 by our DFT code, boron has only two neighbours within 2 Å at 2 of 7 sites. The learned potential's fast quench often leaves such atoms, which a real glass needn't have. In r²SCAN+rVV10, cells with them typically have a harmonic mode at 1,800 to 2,100 cm⁻¹, which cells without them lack."]}, "run_times": ["r²SCAN+rVV10 relaxation, perturbation theory with a field and Allen–Feldman sums in our DFT code (99 atoms): 352 s on 16 vCPUs (AMD EPYC)."]}